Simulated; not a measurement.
{"defect": "interstitial H", "stack": "monoclinic HfO₂(010) between Mo(110) electrodes with 5.6 more O per nm²", "series": ["Interstitial H, in a stack of monoclinic HfO₂(010) between Mo(110) electrodes with 5.6 more O per nm², by its depth"], "model": "The clean cell has 255 atoms and an area of 107 Å², with sides of 10.6 and 10.2 Å. It repeats the electrode and the oxide with no vacuum, so it's a shorted capacitor with two interfaces, whose outer planes of metal are 21.5 Å apart. The electrode is 5 atomic planes of bcc Mo(110). It's strained by +2.5% and −1.0% in the plane, to fit the oxide, which has r²SCAN's lattice. The oxide has 6 O atoms beyond its formula for each interface. From interface 1 to 2, its planes of 8 cations have 14, 16, 16, 16, 16, 16, 16 and 14 O atoms before, between and after them. The learned potential PET-MAD annealed its faces from 2200 K, with springs that kept the electrode whole and the layers from mixing. r²SCAN took the lowest of 3 such stacks, tried 14 local disturbances on it (none of the last round lowered it by over 0.06 eV), and relaxed its atoms and period. It is one model, and a real interface has many structures.", "method": "Plane-wave PAW DFT, with waves that fade out about a cutoff of 510 eV and end at 561, a shifted 2×2×1 k-mesh and 0.2 eV of Gaussian smearing, extrapolated to none. The meta-GGA r²SCAN and the screened hybrid HSE06 each relaxed all the atoms, and the meta-GGA LAK is a single point on r²SCAN's structures. Each functional's last run had a search for lower electronic states, and a free spin unless a note says otherwise. A hybrid gives the oxide the widest gap of these, and is the least suited to the metal. The learned potential PET-MAD relaxed 26 starts at this site. r²SCAN relaxed 3 of the resulting forms, and then the lowest with its ions moved as for a higher and a lower charge. HSE06 began from r²SCAN's lowest, from any near rival of another charge, and with those moves if a level lay near the Fermi level. Before r²SCAN's lowest form was chosen, another learned potential relaxed 64 distortions of the best so far, and r²SCAN relaxed 3 of the new forms that it gave. The lattice is the clean stack's. Every formation energy includes r²SCAN's step to a 4×4×1 mesh, which is −0.02 eV. The oxide's band edges are its bulk's in the same functional, lined up by the potential at its inner atoms. The cell is neutral, so any charge on the defect comes from the electrodes, whose Fermi level sets it. Every value is for this cell's 9.4 × 10¹³ defects per cm², with no correction to a lone defect. Inside the oxide that density favours smaller charges, lowers a positive defect's levels and raises a negative one's. No value has vibrations or temperature.", "known_errors": "Against 10 measured barriers for electrons, in stacks with stoichiometric interfaces, HSE06 was 1.34 eV off on average (42% of their size), mostly too low. That failed our check, as it did no better between like cases than predicting no change. Against 8 measured barriers for electrons, in stacks with oxidised interfaces, HSE06 was 0.80 eV off on average (25% of their size), mostly too low. That failed our check, as it did no better between like cases than predicting no change. A defect's shift of the barrier had the measured sign in 9 of 9 cases in HSE06, as a median over sites, though 7 of those medians were under 0.1 eV. No formation energy or size of a shift was checked. Where this model's barriers differ from a real gate's, a defect inside the oxide can take another charge there, and its energy differs by about its charge times that. In r²SCAN, doubling the cell's area (at one k-point) lowered the formation energies of charged defects inside the oxide by 0.07 to 0.21 eV in HfO₂ (four cases, averaging 3.5% of their mean size) and by 0.4 to 0.5 eV in SiO₂ (three, 23%). It moved two in amorphous Al₂O₃ by −0.1 and +0.7 eV, the second of which had rebuilt the small cell's glass, and two at an interface by up to 0.06 eV. A harder search, from other random starts, agreed within 0.02 eV in 22 of 23 sampled cases, and lowered one O vacancy in a glass by 1.4 eV (23%). Both used only PET-MAD. Further starts from another learned potential lowered 5 of 50 cases by over 0.1 eV, by a median of 0.4 eV (19%) and up to 4.8, and the method says whether this case had those. No search annealed, so a lower form can still be missed, above all in a glass.", "notes": ["Only places within 3 to 4 Å of one void were tried."], "conventions": "A formation energy exchanges atoms with H₂ molecules. Edges and peaks count from the Fermi level, and the near atoms' places from the defect, with z rising through the oxide from interface 1 to 2. The barrier runs from the Fermi level to the oxide's conduction edge, and HSE06's is for its own relaxed stack. The bands' shift fades towards a far electrode because the two are shorted. The barrier's shift follows that of the bands back to the nearer interface, and a positive one raises the electrode's effective work function. A peak is one in the density of Kohn–Sham states on the oxide's atoms near the defect, between −5 and +2.8 eV, and isn't a charge transition level. An orbital of both spins that lay wholly on those atoms would count as two states.", "formation_energy_eV": {"HSE06": 0.99, "LAK": 1.02, "r²SCAN": 0.9}, "other_charge_states_found_eV_higher": {"HSE06": {"+1": 0.33, "−1": 0.24}, "LAK": {"+1": 0.5, "−1": 0.17}, "r²SCAN": {"+1": 0.5, "−1": 0.24}}, "electron_barrier_of_the_clean_interface_eV": {"HSE06": 1.67, "LAK": 1.47, "r²SCAN": 1.32}, "shift_of_that_barrier_eV": {"HSE06": 0.01, "LAK": -0.03, "r²SCAN": -0.03}, "agreement_of_the_functionals": {"formation_energy": "the same sign in all, with a spread of 0.12 eV, or 12% of its mean size", "shift_of_the_barrier": "within 0.02 eV of zero in some, with a spread of 0.04 eV"}, "relaxed_structure": {"HSE06": {"bonds_angstrom": {"H256": {"Hf108": 2.12, "Hf88": 2.17, "Hf84": 2.2}}, "new_bonds_between_host_atoms_angstrom": {"Mo71–O92": 1.91}, "broken_bonds_angstrom": {"Mo67–O81": 3.15, "Hf88–O92": 3.32, "O92–Hf108": 3.69}, "largest_move_of_a_host_atom_angstrom": {"within 5 Å": 2.02, "beyond": 0.19}, "near_atoms_angstrom": {"H256": [0.0, 0.0, 0.0], "Hf108": [1.12, -1.14, 1.4], "Hf88": [-1.53, -1.18, -0.97], "Hf84": [0.29, 1.67, -1.4], "O102": [-0.26, -2.38, 0.3], "O92": [1.32, 0.11, -2.06], "O104": [-2.46, -0.11, 0.53], "O80": [-1.28, 0.45, -2.19], "O100": [-1.18, 2.44, 0.25], "O116": [1.08, 0.59, 2.43], "O105": [2.69, -0.04, 0.6], "O97": [1.46, 2.51, 0.25], "Hf112": [-2.45, 1.57, 1.74], "O99": [2.35, -2.48, 0.28], "O120": [-0.17, -2.05, 2.83], "O244": [-0.31, -2.73, -2.21], "O128": [-1.53, 0.56, 3.24]}}, "r²SCAN": {"bonds_angstrom": {"H256": {"Hf108": 2.1, "Hf88": 2.17, "Hf84": 2.19}}, "new_bonds_between_host_atoms_angstrom": {"Mo71–O92": 1.93}, "broken_bonds_angstrom": {"Mo67–O81": 3.15, "Hf88–O92": 3.32, "O92–Hf108": 3.65}, "largest_move_of_a_host_atom_angstrom": {"within 5 Å": 1.98, "beyond": 0.19}}}, "other_minima_without_the_electronic_search": {"HSE06": [{"eV_higher": 0.24, "bonded_to": "two Hf"}, {"eV_higher": 0.33, "bonded_to": "one O"}], "r²SCAN": [{"eV_higher": 0.24, "bonded_to": "two Hf"}, {"eV_higher": 0.5, "bonded_to": "one O"}, {"eV_higher": 0.55, "bonded_to": "one O"}, {"eV_higher": 0.74, "bonded_to": "one O"}, {"eV_higher": 1.36, "bonded_to": "one Hf and one O"}]}, "electrons": {"HSE06": {"oxide_edges_nearest_the_defect_in_the_clean_stack_eV": {"valence": -4.02, "conduction": 1.66}, "those_edges_as_the_layer_of_defects_shifts_them_eV": {"valence": -3.99, "conduction": 1.7}, "peaks_that_it_adds_in_that_gap": "none found", "bader_electrons_gained_by_the_electrode": -0.41, "bader_charges": {"H256": -0.62, "Hf108": 2.73, "Hf88": 2.72, "Hf84": 2.59}, "their_changes_from_the_clean_stack": {"Hf108": -0.04, "Hf88": -0.04, "Hf84": -0.03}, "spin_on_the_near_atoms_muB": 0.0, "shift_of_the_oxide's_bands_eV_by_distance_from_that_interface": {"5 Å": 0.04, "8 Å": 0.01, "11 Å": 0.0, "15 Å": 0.0, "17 Å": 0.0}}, "LAK": {"oxide_edges_nearest_the_defect_in_the_clean_stack_eV": {"valence": -3.35, "conduction": 1.45}, "those_edges_as_the_layer_of_defects_shifts_them_eV": {"valence": -3.33, "conduction": 1.47}, "peaks_that_it_adds_in_that_gap": [{"eV": -3.14, "state": "filled", "states_on_the_near_atoms": 1.1, "mostly_on": ["O92", "O80"]}], "bader_electrons_gained_by_the_electrode": -0.4, "bader_charges": {"H256": -0.65, "Hf108": 2.74, "Hf88": 2.72, "Hf84": 2.61}, "their_changes_from_the_clean_stack": {"Hf108": -0.04, "Hf88": -0.03, "Hf84": -0.01}, "spin_on_the_near_atoms_muB": 0.0, "shift_of_the_oxide's_bands_eV_by_distance_from_that_interface": {"5 Å": 0.02, "8 Å": -0.01, "11 Å": -0.02, "15 Å": -0.02, "17 Å": -0.01}}, "r²SCAN": {"oxide_edges_nearest_the_defect_in_the_clean_stack_eV": {"valence": -3.28, "conduction": 1.31}, "those_edges_as_the_layer_of_defects_shifts_them_eV": {"valence": -3.26, "conduction": 1.32}, "peaks_that_it_adds_in_that_gap": [{"eV": -3.14, "state": "filled", "states_on_the_near_atoms": 1.3, "mostly_on": ["O92", "O80", "H256"]}], "bader_electrons_gained_by_the_electrode": -0.38, "bader_charges": {"H256": -0.62, "Hf108": 2.68, "Hf88": 2.67, "Hf84": 2.56}, "their_changes_from_the_clean_stack": {"Hf108": -0.04, "Hf88": -0.04, "Hf84": -0.02}, "spin_on_the_near_atoms_muB": 0.0, "shift_of_the_oxide's_bands_eV_by_distance_from_that_interface": {"5 Å": 0.01, "8 Å": -0.02, "11 Å": -0.02, "15 Å": -0.02, "17 Å": -0.01}}}, "run_times": ["search of the defect's forms with the learned potential PET-MAD (256 atoms): 250 s on 16 vCPUs (Intel Xeon).", "relaxation with r²SCAN (255 atoms): 154 s on 16 vCPUs (AMD EPYC).", "single point with r²SCAN, 5 runs (255 to 256 atoms): 282 to 1,796 s each on 32 vCPUs (AMD EPYC, Intel Xeon).", "relaxation with r²SCAN, 8 runs (256 atoms): 401 to 1,005 s each on 32 vCPUs (AMD EPYC, Intel Xeon).", "relaxations with a learned potential, and not DFT (256 atoms): 10 s on one shared H100.", "single point with r²SCAN (256 atoms): 19 s on one H100.", "single point with HSE06, 4 runs (255 to 256 atoms): 253 to 290 s each on one H100.", "relaxation with HSE06 (255 atoms): 40 s on one H200.", "single point with HSE06 (255 atoms): 215 s on one H200.", "relaxation with HSE06, 3 runs (256 atoms): 54 to 69 s each on one H100.", "single point with LAK, 4 runs (255 to 256 atoms): 1,455 to 1,872 s each on 32 vCPUs (AMD EPYC)."]}